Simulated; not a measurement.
{"formula": "RuIr", "space_group": "Pmma", "property": "relaxed structure and formation energy", "method": {"name": "r²SCAN", "program": "dft", "known_error": "On alloys and other crystals with few anions or none in our tests, it missed measured formation enthalpies by 0.05 eV per atom and volumes by 1.5% on average. Its competing phases and elements may have used one too. Put on one zero, their energies agreed within 0.13 meV per atom in nine of ten, but about one magnetic run in fifty ended in another state."}, "notes": ["A learned potential took the relaxation's first steps, and DFT finished it. No distortion of lower symmetry was looked for, except any that an order of spins or orbitals brings, so the crystal may be unstable against one.", "The values with spin–orbit coupling rest on a further run, with no atom moved. All the others leave it out.", "The hull is built from a list of measured and predicted phases of these elements, in the same method. Most of those were relaxed by a learned potential and then loosely by DFT, which in a few left the potential's cell as it was.", "In our tests the cohesive energies of 22 transition metals missed by 0.4 eV per atom on average, and a compound carries its elements' errors in proportion.", "The states at the Fermi level are averaged over about 0.1 eV.", "The formation energy is relative to hcp Ru and fcc Ir."], "values": {"formation_energy_eV_per_atom": -0.052, "energy_above_hull_meV_per_atom": 0, "cohesive_energy_eV_per_atom": 6.76, "band_gap_eV": 0.0, "states_at_fermi_level_per_eV_per_atom": 0.87, "unenhanced_sommerfeld_coefficient_mJ_per_K2_per_mol_of_atoms": 2.04, "density_g_per_cm3": 17.59, "volume_Å3_per_atom": 13.84, "magnetic_order": "none", "formation_energy_with_spin_orbit_eV_per_atom": -0.057, "band_gap_with_spin_orbit_eV": 0.0, "states_at_fermi_level_with_spin_orbit_per_eV_per_atom": 0.91, "dimensions_of_bonding": 3, "is_polar": false, "nearest_neighbours_Å": {"Ru–Ru": 2.66, "Ru–Ir": 2.67}, "neighbours": {"Ru": "4 Ru (2 at 2.66 and 2 at 2.72 Å) and 8 Ir (4 at 2.67, 2 at 2.71 and 2 at 2.73 Å) [anticuboctahedron]", "Ir": "8 Ru (4 at 2.67, 2 at 2.71 and 2 at 2.73 Å) and 4 Ir (2 at 2.68 and 2 at 2.72 Å) [anticuboctahedron]"}, "lowest_mixture_of_other_formulas": [{"formula": "Ru2Ir", "space_group": "Cmcm", "share_of_atoms": 0.667, "formation_energy_eV_per_atom": -0.057, "structure_is_from": "Alexandria"}, {"formula": "RuIr5", "space_group": "Cmmm", "share_of_atoms": 0.333, "formation_energy_eV_per_atom": -0.038, "structure_is_from": "Alexandria"}], "energy_above_that_mixture_meV_per_atom": -2}, "structure": {"cell": {"a": 4.317, "b": 2.718, "c": 4.718}, "sites": [["Ru", "2e", 0.25, 0, 0.1654], ["Ir", "2f", 0.25, 0.5, 0.6676]], "relaxed_in": "r²SCAN", "before_relaxation": {"source": "a calculated one from the Alexandria database", "space_group": "Pmma", "cell": {"a": 4.363, "b": 2.738, "c": 4.751}, "sites": [["Ru", "2e", 0.25, 0, 0.1657], ["Ir", "2f", 0.25, 0.5, 0.6677]]}}, "notes_on_the_results": {"notes": ["Another structure of this formula, one from the Materials Project in space group P-6m2, lies 22 meV per atom above the crystal.", "The relaxed crystal is itself among the listed phases, one from our own calculations.", "No lower state came from starting with parallel or opposed spins."]}, "run_times": {"relaxation_and_ground_state": ["The learned potential PET-MAD, first guess at the structure, which DFT may not use (4 atoms): 11 s on 4 vCPUs (AMD EPYC).", "r²SCAN single point, 16 runs: from 6 s (4 atoms, 160 k-points, spin-polarised) to 22 s (8 atoms, 300 k-points, spin-polarised, light settings) on 4 vCPUs (AMD EPYC), summing to 3.5 min.", "r²SCAN relaxation (4 atoms, 700 k-points, 5 steps): 10 s on 4 vCPUs (AMD EPYC).", "r²SCAN relaxation (4 atoms, 3,740 k-points, 4 steps): 8 s on 16 vCPUs (AMD EPYC).", "r²SCAN single point with band energies (4 atoms, 770 k-points, bands at 584 k-points): 11 s on 4 vCPUs (AMD EPYC).", "r²SCAN single point with density of states (4 atoms, 2,592 k-points): 13 s on 4 vCPUs (AMD EPYC).", "r²SCAN+SOC single point with density of states (4 atoms, 2,592 k-points): 20 s on 16 vCPUs (AMD EPYC).", "Together these used 25 vCPU-minutes."]}}